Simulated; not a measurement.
{"formula": "LaPdGa2", "space_group": "R-3m", "property": "electric field gradients and quadrupole couplings", "method": {"name": "r²SCAN", "program": "our DFT code", "known_error": "In our tests on 74 crystals, 83 quadrupole couplings of various elements lay typically 10% from the measured ones, and within 25% four times in five, though small ones can be far off."}, "notes": ["The gradients are for atoms at rest. Vzz is the tensor's principal value of largest size. A coupling is the size of eQVzz/h, for the isotope's tabulated quadrupole moment Q (Stone, IAEA, INDC(NDS)-0833, 2021).", "The gradient at Pd is what is left of large parts that cancel. In our repeats of gradients over 0.3 × 10²¹ V/m² that passed our other checks, our DFT code's and VASP's sizes differed by over a quarter at 3 of 36 sites of Pd and 12 of 55 of Pt."], "caution": "Some of these results are doubtful; see the notes after them.", "values": {"sites": {"La": {"Vzz_1e21_V_per_m2": 2.39, "asymmetry": 0.0, "isotope": "139La", "quadrupole_coupling_size_MHz": 11.9, "highest_NQR_line_MHz": 2.55}, "Pd": {"Vzz_1e21_V_per_m2": 1.53, "asymmetry": 0.0, "isotope": "105Pd", "quadrupole_coupling_size_MHz": 24.5, "highest_NQR_line_MHz": 7.34}, "Ga": {"Vzz_1e21_V_per_m2": 1.27, "asymmetry": 0.0, "Vzz_axis": "along c", "isotope": "69Ga", "quadrupole_coupling_size_MHz": 5.23, "highest_NQR_line_MHz": 2.62}}}, "structure": {"cell": {"a": 4.281, "c": 16.211}, "sites": [["La", "3a", 0, 0, 0], ["Pd", "3b", 0, 0, 0.5], ["Ga", "6c", 0, 0, 0.2108]], "relaxed_in": "r²SCAN", "starting_structure": "a calculated one from the Alexandria database"}, "ground_state": {"method": "r²SCAN", "program": "our DFT code", "energy_above_hull_meV_per_atom": 59, "magnetic_order": "none"}, "notes_on_the_results": {"notes": ["By Löwdin's projections, Ga's p orbital along the axis of Vzz holds 0.76 electrons, and the two across it 0.74 each on average. These counts move charge from anions to cations, so they compare only between sites with like neighbours, and to about 0.03 electron. In our tests an imbalance of under 0.2 electron followed the gradient poorly.", "At La and Pd, a coarser mesh of k-points may change the gradient by up to a quarter, or by 0.04 × 10²¹ V/m² where it is small.", "The remaining notes are on the crystal's structure and ground state.", "Another structure of this formula, one built by analogy with a form of LaNiGa₂, in space group Cmmm, lies 28 meV per atom below the crystal."]}, "run_times": {"this_property": ["Our DFT code, r²SCAN single point with electric field gradients, 2 runs (4 atoms): 13 s (12,544 k-points) and 16 s (5,324 k-points) on 16 vCPUs.", "Our DFT code, r²SCAN single point (4 atoms, 2,560 k-points): 32 s on 4 vCPUs (Intel Xeon).", "Together these used 9.9 vCPU-minutes."]}}